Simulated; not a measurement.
{"formula": "SrIn7", "space_group": "Fm-3m", "property": "optical response and colour of a metal", "method": {"name": "r²SCAN", "program": "dft", "known_error": "In our tests on 21 metals, its reflectance near 633 nm missed the measured one by 4 percentage points in the median, but by 19 to 28 in copper, TiN and AuAl₂, and in an earlier test by 38 in VN."}, "notes": ["The spectrum is that of independent particles, without local fields or spin–orbit coupling. The free electrons' damping isn't calculated, but taken as 0.1 eV. The transitions between bands are smeared by 0.1 eV, and their lifetimes, which would smooth peaks and dips, are left out.", "A reflectance is a flat surface's at normal incidence, and the colour is that of its mirror reflection in daylight. They and ε are means over polarisations. The film is free-standing and has that mean ε, and the sunlight is AM1.5G. The sphere is far smaller than the wavelength, and a value for a range is a mean over photon energy.", "The lowest plasmon is taken as the first energy at which ε₁ rises through zero with an ε₂ under 2, or under 5 if that zero is sharp. The strongest peak of energy loss can lie far higher. Over 8 eV ε₁ often grazes zero, so the plasmon can be many eV wide, and another zero could have counted. Its energy hasn't been tested against measurement."], "values": {"unscreened_plasma_energy_of_free_electrons_eV": 7.02, "lowest_plasmon_eV": 11.13, "interband_onset_eV": null, "reflectance_percent": {"450 nm": 84, "550 nm": 86, "633 nm": 87, "650 nm": 87}, "permittivity_at_633_nm": {"ε1": -33, "ε2": 15}, "interband_ε2": {"0.5 eV": 133, "0.75 eV": 97, "1 eV": 63, "1.25 eV": 42, "1.5 eV": 31, "2 eV": 13, "3 eV": 5.0, "5 eV": 2.1}, "plasmonic_quality_−ε1/ε2_at_633_nm": 2.2, "colour_CIELAB": {"L*": 94, "a*": 0, "b*": 1, "C*": 1}, "sunlight_absorbed_by_an_opaque_piece_percent": 14, "daylight_through_a_10_nm_film_percent": 20, "absorption_of_a_small_sphere_in_water_um2_per_um3": {"400 to 700 nm": 6.8, "700 to 1350 nm": 1.5}, "mean_interband_ε2_from_800_to_2500_nm": 69}, "structure": {"cell": {"a": 9.571}, "sites": [["Sr", "4a", 0, 0, 0], ["In", "4b", 0.5, 0.5, 0.5], ["In", "24d", 0, 0.25, 0.25]], "relaxed_in": "r²SCAN", "starting_structure": "a calculated one from the Alexandria database"}, "ground_state": {"method": "r²SCAN", "program": "dft", "energy_above_hull_meV_per_atom": 87, "magnetic_order": "none"}, "notes_on_the_results": {"notes": ["With the transitions between bands, the lowest plasmon lies at 11.13 eV, where the mean ε₁ rises through zero and ε₂, with the free electrons' part, is 0.13.", "The mean ε₂ of the transitions between bands is already over 1 at 0.3 eV, the lowest energy that is looked at, so no onset is given. A clear window, in which it stays under 1 just above the plasmon, is looked for only where the plasmon lies under 5 eV.", "The absorption of a small sphere of it in water has no strong, clear peak between 0.5 and 5 eV, but rises to 232 μm² per μm³ by 5 eV. The sphere's plasmon needs ε₁ near −3.5 and a small ε₂."]}, "run_times": {"this_property": ["r²SCAN single point with independent-particle optics (8 atoms, 7×7×7 k-mesh, 119 bands, k·p interpolation between the k-points): 42 s on 4 vCPUs (AMD EPYC)."]}}